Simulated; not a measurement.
{"formula": "Cr2NiIr", "space_group": "P4/mmm", "property": "magnetic ordering temperature, exchange couplings and magnons", "method": {"name": "r²SCAN linear response, with a classical Monte Carlo", "program": "The DFT code and UppASD 6.0.2"}, "notes": ["The spins are turned slightly, with all the electrons free to relax, and the energy is mapped on E = −Σ J e·e over pairs of unit vectors, so a positive J favours parallel spins.", "The Curie–Weiss temperature is much rougher than an ordering temperature, and can have the wrong sign where couplings compete.", "A coupling's neighbours are the number of such pairs that an atom of its first site has, on average.", "The values leave out spin–orbit coupling.", "The remaining notes are on the crystal's structure and ground state.", "r²SCAN can give a metal moments that are too large, or that the real one lacks, and can choose the wrong order.", "r²SCAN's large moments on Cr made several metals' volumes over 5% too large in our tests."], "caution": "Some of these results are doubtful; see the notes after them.", "structure": {"cell": {"a": 3.684, "c": 3.705}, "sites": [["Cr", "2e", 0, 0.5, 0.5], ["Ni", "1a", 0, 0, 0], ["Ir", "1c", 0.5, 0.5, 0]], "relaxed_in": "r²SCAN", "starting_structure": "a calculated one from the Alexandria database"}, "values": {"neel_temperature_K": 1560, "mean_field_temperature_K": 2120, "curie_weiss_temperature_K": -1840, "model_keeps_the_order": true, "magnon_bandwidth_meV": 564, "fastest_magnon_speed_km_per_s": 130, "mean_spins_with_what_they_induce_μB": {"Cr": 2.29}, "chief_couplings": [{"pair": "Cr–Cr", "distance_Å": 2.61, "neighbours": 4, "spins": "opposed", "J_meV": -107.9}, {"pair": "Cr–Cr", "distance_Å": 3.68, "neighbours": 2, "spins": "parallel", "J_meV": -8.8}, {"pair": "Cr–Cr", "distance_Å": 3.68, "neighbours": 2, "spins": "parallel", "J_meV": -3.7}, {"pair": "Cr–Cr", "distance_Å": 3.7, "neighbours": 2, "spins": "parallel", "J_meV": 7.1}, {"pair": "Cr–Cr", "distance_Å": 4.53, "neighbours": 8, "spins": "opposed", "J_meV": -12.3}, {"pair": "Cr–Cr", "distance_Å": 5.22, "neighbours": 4, "spins": "parallel", "J_meV": 11.1}, {"pair": "Cr–Cr", "distance_Å": 5.22, "neighbours": 4, "spins": "parallel", "J_meV": 8.1}, {"pair": "Cr–Cr", "distance_Å": 5.22, "neighbours": 4, "spins": "parallel", "J_meV": -1.6}, {"pair": "Cr–Cr", "distance_Å": 6.39, "neighbours": 8, "spins": "parallel", "J_meV": -3.7}]}, "ground_state": {"method": "r²SCAN", "program": "dft", "energy_above_hull_meV_per_atom": 0, "magnetic_order": "antiferromagnetic"}, "notes_on_the_results": {"notes": ["In this calculation it is a metal.", "All of one atom's couplings add up to: Cr +547 meV. In such a sum each counts as positive where it favours this order. The model fades them out between 12 and 24 Å, and each sum is of the faded ones, though the chief couplings are given whole. In the model, parallel spins lie 511 meV per spin above this order, with the structure held.", "In the model this order is stable against every small turn, so no spiral, canting or other order lies lower.", "The magnons are from linear spin-wave theory without anisotropy. The higher magnons would be broadened by the electrons' spin flips.", "The response is on a k-mesh of 2,000 points, with a smearing of 0.1 eV.", "A metal's distant couplings converge slowly. In our test on 142 metals of up to 16 atoms, by the force theorem, a k-mesh 1.5 times as fine, with the couplings faded out by 36 Å, changed the mean-field temperature by a median 1%. It changed those stiffnesses and magnon speeds that we would give as values by a median 3%, and one in ten by over 14%, and it reversed the order's stability against small turns in 9 of the metals."]}, "run_times": {"this_property": ["r²SCAN single point (4 atoms, 250 k-points, spin-polarised, light settings): 6 s on 4 vCPUs (AMD EPYC).", "r²SCAN single point with exchange couplings (4 atoms, 2,000 k-points, spin-polarised): 15 min on 4 vCPUs (Intel Xeon).", "UppASD, classical Heisenberg Monte Carlo temperature scan with the model's ground state and spin waves (2 spins and 2,320 couplings per cell, supercells of some thousands of spins): 11 min on 4 vCPUs (AMD EPYC).", "Together these used 1.7 vCPU-hours."]}}